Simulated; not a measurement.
{"series": "CH3NHCH* → CH3NHC* + H*, on the clean faces of conductors", "what_changes": "the face", "about": "These values are gathered from the members' own records, and the series may have further members that aren't given here. A pair of members is compared in the methods that have both. The methods disagree on it if two put it in opposite orders, each by more than any stated margin, and it's otherwise too close to tell if one is within that margin. Signs are counted likewise. A percentage is null where the mean size is within the margin. Agreement between methods doesn't show that they're right.", "quantities": [{"quantity": "the reaction's energy, in eV", "methods_and_checks": ["Plane-wave PAW DFT. rev-vdW-DF2 made the structures and vibrations, from starts that learned potentials proposed, and r²SCAN+rVV10, optB88-vdW and RPBE are single points on those structures. optB88-vdW is close kin to rev-vdW-DF2, so their agreement shows little, and RPBE has no dispersion, so it binds large fragments too weakly. A star marks what is adsorbed. Each fragment is alone in its cell on a clean face, where a film that grows is crowded and rough. Energies are electronic, with no zero-point energy unless they say so. Against 9 binding energies of H, O and small molecules on Ru, Rh and Ir, derived from measurements, the mean absolute error was 0.33 eV (29% of the mean size) in rev-vdW-DF2, 0.49 (43%) in r²SCAN+rVV10, 0.33 (29%) in optB88-vdW and 0.29 (25%) in RPBE. In rev-vdW-DF2, all of them were too strong. RPBE's error is mostly that of NH₃ and two alkanes, which it binds too weakly or not at all. In rev-vdW-DF2, 7 differences between them of over 0.2 eV (0.61 on average) were 25% off, and 100% had the right sign. So rev-vdW-DF2 missed our pass mark (0.2 eV and 25%, with differences under 50% off and 85% right in sign). Trends between faces are barely tested. No measured case had a halogen, a precursor or a large ligand, or was on Mo or a compound."], "members": [{"member": "Co(0001)", "rev-vdW-DF2": -0.59, "r²SCAN+rVV10": -0.45, "optB88-vdW": -0.59, "RPBE": -0.71}, {"member": "CoAl(110)", "rev-vdW-DF2": -0.98, "r²SCAN+rVV10": -1.0, "optB88-vdW": -0.95, "RPBE": -1.06}, {"member": "CoSi₂(110)", "rev-vdW-DF2": 0.45, "r²SCAN+rVV10": 0.42, "optB88-vdW": 0.46, "RPBE": 0.37}, {"member": "CoSi₂(111)", "rev-vdW-DF2": 0.07, "r²SCAN+rVV10": -0.06, "optB88-vdW": 0.1, "RPBE": -0.05}, {"member": "Cu(111)", "rev-vdW-DF2": 0.09, "r²SCAN+rVV10": -0.07, "optB88-vdW": 0.14, "RPBE": 0.2}, {"member": "Ir(111)", "rev-vdW-DF2": -0.24, "r²SCAN+rVV10": -0.25, "optB88-vdW": -0.22, "RPBE": -0.39}, {"member": "MnP-type RhSi(011)", "rev-vdW-DF2": 0.54, "r²SCAN+rVV10": 0.51, "optB88-vdW": 0.53, "RPBE": 0.63}, {"member": "Mo(110)", "rev-vdW-DF2": -0.55, "r²SCAN+rVV10": -0.62, "optB88-vdW": -0.54, "RPBE": -0.54}, {"member": "Ni(111)", "rev-vdW-DF2": -0.69, "r²SCAN+rVV10": -0.58, "optB88-vdW": -0.64, "RPBE": -0.79}, {"member": "Rh(111)", "rev-vdW-DF2": -0.47, "r²SCAN+rVV10": -0.51, "optB88-vdW": -0.4, "RPBE": -0.59}, {"member": "Ru(0001)", "rev-vdW-DF2": -0.63, "r²SCAN+rVV10": -0.75, "optB88-vdW": -0.53, "RPBE": -0.6}, {"member": "Ru(10-11)", "rev-vdW-DF2": -0.63, "r²SCAN+rVV10": -0.74, "optB88-vdW": -0.52, "RPBE": -0.58}, {"member": "W(110)", "rev-vdW-DF2": -0.61, "r²SCAN+rVV10": -0.74, "optB88-vdW": -0.58, "RPBE": -0.61}, {"member": "δ-Ni₂Si(100)", "rev-vdW-DF2": 0.37, "r²SCAN+rVV10": 0.3, "optB88-vdW": 0.49, "RPBE": 0.5}], "agreement": {"margin": 0.05, "all methods but RPBE": {"on_each_member's_sign": {"agree": 12, "disagree": 2}, "on_each_pair's_order": {"agree": 72, "disagree": 6, "too_close_to_tell": 13}}, "all methods": {"on_each_member's_sign": {"agree": 12, "disagree": 2}, "on_each_pair's_order": {"agree": 68, "disagree": 9, "too_close_to_tell": 14}}, "r²SCAN+rVV10 against rev-vdW-DF2": {"on_each_member's_sign": {"agree": 12, "disagree": 2}, "on_each_pair's_order": {"agree": 78, "disagree": 4, "too_close_to_tell": 9}, "mean_difference": -0.0479, "mean_absolute_difference_as_percent_of_the_mean_size": 16.9, "mean_absolute_difference_in_changes_between_members_as_percent_of_their_mean_size": 17.4}, "optB88-vdW against rev-vdW-DF2": {"on_each_member's_sign": {"agree": 14, "disagree": 0}, "on_each_pair's_order": {"agree": 77, "disagree": 0, "too_close_to_tell": 14}, "mean_difference": 0.0443, "mean_absolute_difference_as_percent_of_the_mean_size": 9.3, "mean_absolute_difference_in_changes_between_members_as_percent_of_their_mean_size": 8.5}, "RPBE against rev-vdW-DF2": {"on_each_member's_sign": {"agree": 13, "disagree": 0, "too_close_to_tell": 1}, "on_each_pair's_order": {"agree": 77, "disagree": 1, "too_close_to_tell": 13}, "mean_difference": -0.025, "mean_absolute_difference_as_percent_of_the_mean_size": 17.2, "mean_absolute_difference_in_changes_between_members_as_percent_of_their_mean_size": 20.1}}}, {"quantity": "the barrier, as the rise from the reactants to the highest of them, the top and the products, in eV", "methods_and_checks": ["Plane-wave PAW DFT. rev-vdW-DF2 made the structures and vibrations, from starts that learned potentials proposed, and r²SCAN+rVV10, optB88-vdW and RPBE are single points on those structures. optB88-vdW is close kin to rev-vdW-DF2, so their agreement shows little, and RPBE has no dispersion, so it binds large fragments too weakly. A star marks what is adsorbed. Each fragment is alone in its cell on a clean face, where a film that grows is crowded and rough. Energies are electronic, with no zero-point energy unless they say so. Against 15 barriers of small molecules on Ru, Rh, Ir and NiAl, derived from measurements (three are those of functionals that match molecular beams, one of them RPBE), the mean absolute error was 0.41 eV (46% of the mean size) in rev-vdW-DF2, 0.50 (55%) in r²SCAN+rVV10, 0.35 (39%) in optB88-vdW and 0.16 (18%) in RPBE. On average rev-vdW-DF2 put the 7 from the gas 0.56 eV (77%) too low, the 5 splittings on the surface 0.29 eV (31%) too low and the 3 recombinations 0.28 eV (22%) too high. In rev-vdW-DF2, 29 differences between them of over 0.2 eV (0.87 on average) were 58% off, and 86% had the right sign. So rev-vdW-DF2 missed our pass mark (0.2 eV and 25%, with differences under 50% off and 85% right in sign). RPBE met it. Trends between faces are barely tested. No measured case had a halogen, a precursor or a large ligand, or was on Mo or a silicide."], "members": [{"member": "Co(0001)", "rev-vdW-DF2": 0.14, "r²SCAN+rVV10": 0.26, "optB88-vdW": 0.16, "RPBE": 0.03}, {"member": "CoAl(110)", "note": "The saddle's mode hardly changes the reacting C–H distance, so it's mainly another motion, such as a turn, a slide or an approach to the slab.", "rev-vdW-DF2": 0.31, "r²SCAN+rVV10": 0.37, "optB88-vdW": 0.26, "RPBE": 0.15}, {"member": "CoSi₂(110)", "rev-vdW-DF2": 0.92, "r²SCAN+rVV10": 0.98, "optB88-vdW": 0.94, "RPBE": 0.87}, {"member": "CoSi₂(111)", "rev-vdW-DF2": 0.91, "r²SCAN+rVV10": 0.85, "optB88-vdW": 0.97, "RPBE": 0.81}, {"member": "Cu(111)", "rev-vdW-DF2": 0.75, "r²SCAN+rVV10": 0.65, "optB88-vdW": 0.83, "RPBE": 0.9}, {"member": "Ir(111)", "rev-vdW-DF2": 0.78, "r²SCAN+rVV10": 0.7, "optB88-vdW": 0.86, "RPBE": 0.8}, {"member": "MnP-type RhSi(011)", "rev-vdW-DF2": 1.42, "r²SCAN+rVV10": 1.51, "optB88-vdW": 1.5, "RPBE": 1.53}, {"member": "Mo(110)", "rev-vdW-DF2": 0.34, "r²SCAN+rVV10": 0.35, "optB88-vdW": 0.37, "RPBE": 0.36}, {"member": "Ni(111)", "rev-vdW-DF2": 0.16, "r²SCAN+rVV10": 0.26, "optB88-vdW": 0.23, "RPBE": 0.05}, {"member": "Rh(111)", "rev-vdW-DF2": 0.5, "r²SCAN+rVV10": 0.46, "optB88-vdW": 0.59, "RPBE": 0.49}, {"member": "Ru(0001)", "rev-vdW-DF2": 0.11, "r²SCAN+rVV10": 0.02, "optB88-vdW": 0.2, "RPBE": 0.13}, {"member": "Ru(10-11)", "rev-vdW-DF2": 0.36, "r²SCAN+rVV10": 0.3, "optB88-vdW": 0.43, "RPBE": 0.36}, {"member": "W(110)", "rev-vdW-DF2": 0.27, "r²SCAN+rVV10": 0.26, "optB88-vdW": 0.3, "RPBE": 0.3}, {"member": "δ-Ni₂Si(100)", "rev-vdW-DF2": 0.73, "r²SCAN+rVV10": 0.78, "optB88-vdW": 0.78, "RPBE": 0.71}], "agreement": {"margin": 0.05, "all methods but RPBE": {"on_each_member's_sign": {"agree": 13, "disagree": 0, "too_close_to_tell": 1}, "on_each_pair's_order": {"agree": 74, "disagree": 2, "too_close_to_tell": 15}}, "all methods": {"on_each_member's_sign": {"agree": 11, "disagree": 0, "too_close_to_tell": 3}, "on_each_pair's_order": {"agree": 70, "disagree": 7, "too_close_to_tell": 14}}, "r²SCAN+rVV10 against rev-vdW-DF2": {"on_each_member's_sign": {"agree": 13, "disagree": 0, "too_close_to_tell": 1}, "on_each_pair's_order": {"agree": 75, "disagree": 0, "too_close_to_tell": 16}, "mean_difference": 0.00357, "mean_absolute_difference_as_percent_of_the_mean_size": 12.1, "mean_absolute_difference_in_changes_between_members_as_percent_of_their_mean_size": 20.8}, "optB88-vdW against rev-vdW-DF2": {"on_each_member's_sign": {"agree": 14, "disagree": 0}, "on_each_pair's_order": {"agree": 79, "disagree": 0, "too_close_to_tell": 12}, "mean_difference": 0.0514, "mean_absolute_difference_as_percent_of_the_mean_size": 10.6, "mean_absolute_difference_in_changes_between_members_as_percent_of_their_mean_size": 9.6}, "RPBE against rev-vdW-DF2": {"on_each_member's_sign": {"agree": 12, "disagree": 0, "too_close_to_tell": 2}, "on_each_pair's_order": {"agree": 76, "disagree": 1, "too_close_to_tell": 14}, "mean_difference": -0.015, "mean_absolute_difference_as_percent_of_the_mean_size": 11.8, "mean_absolute_difference_in_changes_between_members_as_percent_of_their_mean_size": 22.9}}}]}